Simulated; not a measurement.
{"formula": "AgAlO2", "space_group": "P6_3/mmc", "property": "effective masses", "method": {"name": "r²SCAN without spin–orbit coupling or phonons, as the bare bands' conductivity masses, averaged over each edge's carriers at 300 K", "program": "The DFT code and BoltzTraP2 26.3.1", "known_error": "In our tests against HSE06 with spin–orbit coupling, r²SCAN's mean masses were 8% off for the electrons of 12 semiconductors and 13% off for the holes of nine, which were mostly too light."}, "notes": ["A carrier's mass is the harmonic mean over directions.", "The distance to the next band is the least at one k-point, among the states within 0.1 eV of the edge.", "Coordinates of k are in the reciprocal axes of the conventional cell.", "The remaining notes are on the crystal's structure and ground state.", "r²SCAN puts Cu's and Ag's filled d levels too high, so such a compound's gap is typically 0.8 to 1.5 eV too narrow, and can close."], "values": {"electron_mass_mₑ": 0.54, "electron_masses_by_direction_mₑ": {"in the ab plane": 1.1, "along c": 0.27}, "electron_density_of_states_mass_mₑ": 0.65, "effective_density_of_conduction_states_at_300_K_per_cm3": 1.3e+19, "conduction_bottom_at": "Γ", "distance_to_the_next_conduction_band_eV": 1.44, "hole_mass_mₑ": 2.6, "hole_masses_by_direction_mₑ": {"in the ab plane": 2.6, "along c": 2.6}, "hole_density_of_states_mass_mₑ": 17, "effective_density_of_valence_states_at_300_K_per_cm3": 1.8e+21, "valence_top_at": "near k = (0.4, 0.14, 0)", "distance_to_the_next_valence_band_eV": 0.0}, "structure": {"cell": {"a": 2.88, "c": 12.26}, "sites": [["Ag", "2c", "1/3", "2/3", 0.25], ["Al", "2a", 0, 0, 0], ["O", "4f", "1/3", "2/3", 0.0779]], "relaxed_in": "r²SCAN", "starting_structure": "a measured one from the Crystallography Open Database"}, "ground_state": {"method": "r²SCAN", "program": "dft", "energy_above_hull_meV_per_atom": 0, "magnetic_order": "none"}, "run_times": {"this_property": ["r²SCAN single point with band energies, 7 runs (8 atoms, 128 k-points): from 2 s (bands at 13 k-points) to 8 s (bands at 1 k-point) on 4 vCPUs, summing to 34 s.", "BoltzTraP2, band interpolation and Boltzmann transport (8 atoms, 3 bands, 521 irreducible k-points): 68 s on 4 vCPUs (Intel Xeon).", "Together these used 6.8 vCPU-minutes."]}}